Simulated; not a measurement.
{"formula": "CdCr2S4", "space_group": "Fd-3m", "property": "sound speeds, the Debye temperature, and rough estimates of the thermal conductivity", "method": {"name": "Christoffel's equation for sound, starting from the crystal as relaxed in r²SCAN+D4", "program": "dft", "run_in": "r²SCAN+D4", "by_quantity": ["Debye temperature, longitudinal speed of sound, transverse speed of sound: r²SCAN+D4, from the elastic constants"], "in_general": "The elastic constants, from strained cells in the ground state's own method, give the speeds and the Debye temperature. Cahill's model gives the conductivity of a glass, and Slack's formula a rough one for the crystal, with no scattering calculated and the anharmonicity guessed from Poisson's ratio. In our test on 51 measured crystals, with r²SCAN's elastic constants, Slack's was typically off by a factor of 2.6, either way. The ground state's own program gives the stresses. Our own scripts fit the elastic constants to them, and apply the published formulas."}, "values": {"longitudinal_sound_speed_of_a_polycrystal_in_km/s": 5.68, "shear_sound_speed_of_a_polycrystal_in_km/s": 2.82, "Debye_mean_of_the_sound_speeds_in_km/s": 3.14, "highest_sound_speed_in_any_direction_in_km/s": 6.0, "lowest_sound_speed_in_any_direction_in_km/s": 2.25, "acoustic_impedance_of_a_polycrystal_in_MRayl": 24.2, "Debye_temperature_from_the_elastic_constants_in_K": 349, "least_lattice_thermal_conductivity_at_300_K_by_Cahill's_model_in_W/(m_K)": 0.79, "lattice_thermal_conductivity_at_300_K_by_Slack's_formula_in_W/(m_K)": 2.4}, "structure": {"origin_choice": 2, "cell": {"a": 10.242}, "sites": [["Cd", "8a", 0.125, 0.125, 0.125], ["Cr", "16d", 0.5, 0.5, 0.5], ["S", "32e", 0.265, 0.265, 0.265]], "relaxed_in": "r²SCAN+D4", "starting_structure": "a measured one from the Crystallography Open Database"}, "notes_on_the_results": {"notes": ["Sound, from the elastic constants by the DFT code's r²SCAN+D4: in a polycrystal 5.68 km/s lengthwise and 2.82 in shear, from a bulk modulus of 92.1 GPa, a shear modulus of 34.0 GPa and a density of 4.26 g/cm³. Its acoustic impedance is 24.2 MRayl.", "The three waves' speeds in km/s are 5.33, 3.29 and 3.29 along a. Over all directions they range from 2.25 to 6.00.", "Debye temperature: 349 K, from a mean speed of 3.14 km/s, which is over the single crystal's directions and weights the slowest waves most.", "Cahill's model gives 0.79 W/(m K) at 300 K for the conductivity that its lattice would have as a glass, which is roughly the least that it could have.", "Slack's formula gives 2.4 W/(m K) at 300 K, for 14 atoms in the primitive cell and a Grüneisen parameter of 2.02, which is only guessed from Poisson's ratio, 0.34. No scattering of phonons was calculated.", "A scan of these strained cells with the program dftd4 found no sharp step in D4."]}, "run_times": {"this_calculation": ["r²SCAN+D4 relaxation in a fixed cell for the elastic constants, 3 runs (14 atoms, 4×4×4 k-mesh, spin-polarised): from 17 s (1 step) to 50 s (4 steps) on 16 vCPUs, summing to 92 s.", "dftd4, D4 dispersion coefficients under strain (14 atoms): 2 s on 4 vCPUs (Intel Xeon).", "Together these used 25 vCPU-minutes."]}}